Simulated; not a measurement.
{"material": "amorphous SiO₂/largely crystalline HfO₂ with an oxide layer of 50% Ba and 50% Mg", "family": "dipole layers between amorphous silica and largely crystalline hafnia", "design": {"dopant": "Ba", "codopant": "Mg", "share": 50}, "added_cations_1e14_per_cm2": {"Ba": 3.63, "Mg": 3.63}, "method": "Learned potentials made this structure. NEP89 quenched the two films, and PET-MAD relaxed them, and then, with every mass set to 25 u, melted the middle of the stack at 5000 K, held it at 3200 K for 4.5 ps, cooled it to 1400 K in 9 ps and then to 100 K, and relaxed it. r²SCAN at 500 eV (PAW, Γ point, dipole correction) then relaxed it for up to 12 steps, towards 0.12 eV/Å. Atoms tagged 0 stayed where the potentials put them, and those tagged 2 moved as one body. The undoped stacks' and crystalline oxides' values were calculated beforehand in the DFT code, with the same PAW files. A threshold shift is the vacuum step of a blank, which is the same stack with a layer of HfO₂, less this stack's.", "check_against_measurements": "This method missed its check: for six elements, differences between mean shifts were 0.32 V off, where 0.25 was allowed and predicting no change gives 0.44. That supports a large change's direction, and not its size. The other quantities are unchecked. No measured shift was compared for Ba.", "limits": "There is no silicon channel, gate metal or fixed charge, and the layer was put at the interface by hand. The potentials have no explicit long-range electrostatics. PET-MAD's energies favour large dipoles more than r²SCAN's do, so it probably exaggerates differences between layers. The slab's free faces can set its gap. The melt's height is fixed by an assumed volume for each oxide, which the added thickness mostly repeats.", "note": "This is one small glass. Its step scatters from glass to glass by 0.6 to 1.2 V, depending on the layer, so only the mean of many is a prediction. A state's shares are as the DFT code divides it among the atoms, and another division would give other shares.", "zero_of_the_shifts": "The blank only adds HfO₂ to HfO₂, which should shift nothing, yet its vacuum step lies 0.26 ± 0.05 V from that of the stack with no layer, for an unknown cause. So the zero of these shifts is unsure by about that much, and those from the blank were mostly more negative than the measured ones.", "threshold_shift_of_all_cells_V": {"mean": -0.983, "standard_error": 0.074, "cells": 128, "mean_from_the_stack_with_no_layer": -0.718}, "r2SCAN": {"vacuum_step_hafnia_less_silica_eV": 0.155, "slab_gap_eV": 2.275, "highest_filled_state_shares": {"O": 0.94, "Si": 0.01, "Hf": 0.03, "Ba": 0.02, "Mg": 0.01}, "lowest_empty_state_shares": {"O": 0.49, "Si": 0.5, "Hf": 0.0, "Ba": 0.0, "Mg": 0.0}, "threshold_shift_V": -1.778, "largest_force_left_eV_per_angstrom": 0.186, "dopants": {"Ba": {"effective_coordination_number": 5.43, "oxygen_bond_angstrom": 2.709, "share_of_its_oxygens_on_Si": 0.75, "share_of_its_oxygens_on_Hf": 0.35}, "Mg": {"effective_coordination_number": 4.09, "oxygen_bond_angstrom": 1.97, "share_of_its_oxygens_on_Si": 0.62, "share_of_its_oxygens_on_Hf": 0.46}}, "Si_O_Si_bridges": 40, "oxygens_on_one_Si": 15, "O_O_bonds": 0}, "structure_from_the_learned_potentials": {"cell_angstrom": [10.5, 10.5, 29.0], "elements": "O Si O Si O O O Si Si Si Si O O O O O O O Si O O O O O O O O Si Si O O O Si Si Si Si O O O O O Si O Si Si O O Si O O O Si Si Si O O Si O O O O O O O O O O Si Si O O Si O O O O Hf O Hf O Hf O O O O O O O Hf O O O O Hf O Hf Hf Hf Hf Hf O O O O O O O O Hf Hf O O O O O O O O Hf Hf O O Hf O Hf O O Hf O Hf O Hf O O Hf O Hf O Hf Hf O Hf O O Ba Mg Ba Mg O O O O Mg O Ba O O Ba O Mg", "tags": "1110001101110111100011001101110100101100111100011110000000010000010000011221121111111212211212212211222212111121112221121222222221121121221211221111111111111111", "positions_angstrom": [[4.324, 3.526, 11.266], [2.393, 7.858, 15.893], [6.455, 2.684, 9.897], [8.991, 2.382, 6.567], [5.299, 9.043, 7.466], [9.316, 6.219, 5.481], [2.973, 7.88, 17.441], [9.286, 1.946, 13.64], [4.609, 7.704, 8.049], [2.728, 3.209, 11.369], [5.792, 2.874, 11.39], [1.748, 9.912, 10.131], [9.418, 9.768, 7.829], [10.172, 8.453, 10.17], [4.949, 9.246, 13.231], [9.265, 2.774, 15.081], [3.962, 5.613, 9.714], [3.86, 3.095, 8.354], [1.38, 1.75, 6.926], [6.755, 5.609, 5.474], [0.124, 1.135, 13.451], [4.576, 7.949, 9.668], [10.026, 8.776, 5.48], [5.055, 3.831, 6.215], [5.68, 6.687, 13.873], [8.483, 0.976, 10.324], [8.08, 2.36, 7.921], [3.59, 6.961, 10.544], [8.196, 4.467, 12.121], [8.142, 8.619, 13.797], [10.437, 7.407, 7.679], [2.147, 3.78, 12.724], [5.292, 5.45, 6.147], [2.692, 6.386, 6.498], [2.531, 0.725, 9.633], [8.342, 5.941, 9.107], [3.882, 7.003, 12.113], [8.482, 5.168, 10.451], [0.071, 2.704, 6.839], [8.96, 0.892, 5.863], [2.075, 3.987, 10.039], [1.129, 8.674, 10.941], [8.654, 5.622, 13.115], [8.175, 9.861, 14.805], [9.948, 10.167, 6.33], [8.339, 5.241, 7.666], [8.464, 3.611, 5.648], [7.519, 1.592, 9.261], [8.992, 3.094, 12.457], [9.61, 10.03, 15.52], [5.625, 7.946, 17.852], [4.161, 2.634, 6.832], [5.199, 0.071, 7.981], [8.218, 5.172, 6.047], [0.951, 0.298, 6.328], [2.693, 2.35, 6.161], [10.4, 7.28, 6.048], [2.547, 5.174, 7.591], [3.906, 0.121, 8.959], [2.002, 7.335, 10.47], [8.208, 7.57, 8.948], [5.4, 6.366, 7.514], [3.919, 6.022, 5.464], [6.625, 0.3, 8.689], [1.715, 1.569, 8.489], [2.652, 1.617, 10.972], [4.995, 1.237, 6.855], [9.597, 8.398, 8.678], [3.162, 4.442, 8.919], [3.12, 7.67, 7.392], [1.366, 6.71, 5.646], [4.559, 7.732, 13.455], [8.03, 0.788, 13.86], [1.938, 9.73, 23.532], [1.939, 6.232, 23.536], [0.268, 2.707, 19.877], [4.163, 4.537, 19.403], [1.936, 2.73, 23.532], [6.856, 9.699, 18.003], [0.263, 6.182, 19.832], [1.503, 9.811, 18.04], [5.503, 6.273, 19.875], [5.523, 4.639, 17.935], [7.256, 5.925, 15.968], [6.392, 2.948, 16.05], [4.343, 4.483, 21.523], [2.806, 4.386, 17.74], [9.592, 4.488, 21.521], [3.089, 7.981, 23.108], [5.496, 9.701, 19.813], [0.238, 1.096, 17.814], [9.596, 7.98, 21.523], [8.132, 8.027, 17.783], [3.085, 0.981, 23.105], [6.864, 0.983, 21.719], [1.469, 6.135, 18.098], [0.503, 9.73, 22.003], [5.754, 6.232, 22.007], [4.248, 7.946, 19.335], [9.416, 7.997, 19.369], [9.589, 0.987, 21.52], [1.618, 4.483, 21.718], [9.629, 9.734, 23.471], [9.627, 2.735, 23.472], [8.091, 4.298, 17.779], [9.631, 6.232, 23.478], [2.731, 1.082, 17.789], [0.445, 7.999, 18.034], [4.145, 0.941, 19.363], [9.353, 4.43, 19.401], [6.868, 4.484, 21.717], [0.28, 9.844, 19.784], [2.992, 2.747, 19.736], [5.793, 1.57, 12.287], [4.339, 0.982, 21.522], [7.19, 6.232, 23.535], [4.38, 9.733, 23.48], [5.502, 0.903, 17.875], [6.701, 2.704, 18.067], [8.334, 0.983, 23.104], [6.951, 9.87, 15.889], [4.38, 6.23, 23.476], [8.339, 7.981, 23.107], [1.623, 7.982, 21.716], [3.085, 4.48, 23.106], [7.187, 2.734, 23.534], [6.87, 7.981, 21.718], [5.75, 2.733, 22.006], [7.189, 9.731, 23.533], [9.328, 1.011, 19.435], [1.465, 6.508, 15.949], [5.751, 9.731, 22.007], [8.206, 2.706, 19.687], [8.234, 9.773, 19.565], [0.5, 2.733, 22.003], [2.976, 6.276, 19.478], [8.337, 4.483, 23.106], [1.614, 0.982, 21.716], [1.616, 2.76, 18.324], [0.502, 6.233, 22.007], [5.468, 2.728, 19.781], [6.954, 6.278, 17.962], [4.345, 7.988, 21.525], [4.377, 2.732, 23.475], [4.678, 4.915, 15.472], [8.007, 4.099, 15.811], [0.946, 5.871, 13.274], [0.583, 9.896, 14.111], [0.96, 8.69, 12.525], [8.074, 1.082, 17.734], [2.977, 9.639, 19.403], [6.632, 4.158, 12.052], [7.53, 6.851, 14.262], [1.741, 9.346, 15.772], [7.041, 9.837, 11.574], [0.296, 4.41, 17.92], [8.28, 6.204, 19.517], [5.14, 0.896, 14.685], [3.383, 7.535, 14.64], [9.464, 1.272, 16.351]]}, "structure_after_r2SCAN": {"cell_angstrom": [10.5, 10.5, 29.0], "elements": "O Si O Si O O O Si Si Si Si O O O O O O O Si O O O O O O O O Si Si O O O Si Si Si Si O O O O O Si O Si Si O O Si O O O Si Si Si O O Si O O O O O O O O O O Si Si O O Si O O O O Hf O Hf O Hf O O O O O O O Hf O O O O Hf O Hf Hf Hf Hf Hf O O O O O O O O Hf Hf O O O O O O O O Hf Hf O O Hf O Hf O O Hf O Hf O Hf O O Hf O Hf O Hf Hf O Hf O O Ba Mg Ba Mg O O O O Mg O Ba O O Ba O Mg", "tags": "1110001101110111100011001101110100101100111100011110000000010000010000011221121111111212211212212211222212111121112221121222222221121121221211221111111111111111", "positions_angstrom": [[4.508, 3.516, 11.307], [3.041, 7.919, 15.384], [6.582, 2.675, 9.896], [8.991, 2.382, 6.567], [5.299, 9.043, 7.466], [9.316, 6.219, 5.481], [3.444, 8.022, 16.966], [9.752, 1.876, 13.05], [4.609, 7.704, 8.049], [2.909, 3.166, 11.404], [5.945, 2.776, 11.395], [1.732, 9.912, 10.051], [9.418, 9.768, 7.829], [10.209, 8.393, 10.145], [4.951, 9.284, 12.676], [9.739, 2.763, 14.452], [4.056, 5.569, 9.656], [3.86, 3.095, 8.354], [1.38, 1.75, 6.926], [6.755, 5.609, 5.474], [0.616, 1.1, 12.87], [4.625, 7.921, 9.665], [10.026, 8.776, 5.48], [5.055, 3.831, 6.215], [6.227, 6.87, 12.819], [8.614, 0.87, 10.186], [8.08, 2.36, 7.921], [3.617, 6.901, 10.465], [8.429, 4.308, 11.951], [8.637, 8.578, 13.273], [10.437, 7.407, 7.679], [2.404, 3.676, 12.808], [5.292, 5.45, 6.147], [2.692, 6.386, 6.498], [2.544, 0.724, 9.618], [8.342, 5.941, 9.107], [3.785, 6.885, 12.056], [8.534, 5.172, 10.43], [0.071, 2.704, 6.839], [8.96, 0.892, 5.863], [2.174, 4.004, 10.134], [1.217, 8.594, 10.792], [8.926, 5.329, 13.075], [8.675, 9.849, 14.247], [9.948, 10.167, 6.33], [8.339, 5.241, 7.666], [8.464, 3.611, 5.648], [7.585, 1.551, 9.24], [9.381, 3.017, 11.879], [10.092, 10.024, 15.001], [6.112, 8.001, 17.21], [4.161, 2.634, 6.832], [5.199, 0.071, 7.981], [8.218, 5.172, 6.047], [0.951, 0.298, 6.328], [2.693, 2.35, 6.161], [10.4, 7.28, 6.048], [2.547, 5.174, 7.591], [3.906, 0.121, 8.959], [2.056, 7.281, 10.213], [8.208, 7.57, 8.948], [5.4, 6.366, 7.514], [3.919, 6.022, 5.464], [6.625, 0.3, 8.689], [1.715, 1.569, 8.489], [2.796, 1.609, 10.927], [4.995, 1.237, 6.855], [9.597, 8.398, 8.678], [3.162, 4.442, 8.919], [3.12, 7.67, 7.392], [1.366, 6.71, 5.646], [4.905, 7.739, 12.984], [8.532, 0.729, 13.287], [2.518, 9.756, 22.845], [2.518, 6.259, 22.849], [0.829, 2.74, 19.183], [4.696, 4.541, 18.73], [2.516, 2.756, 22.845], [7.401, 9.706, 17.394], [0.81, 6.206, 19.153], [2.068, 9.832, 17.46], [6.061, 6.294, 19.173], [6.036, 4.604, 17.274], [7.436, 5.942, 15.351], [6.879, 2.93, 15.386], [4.923, 4.509, 20.836], [3.343, 4.417, 17.059], [10.172, 4.514, 20.834], [3.668, 8.007, 22.421], [6.071, 9.739, 19.148], [0.794, 1.123, 17.147], [10.176, 8.006, 20.836], [8.625, 8.009, 17.127], [3.665, 1.007, 22.418], [7.443, 1.009, 21.032], [2.017, 6.154, 17.479], [1.082, 9.757, 21.316], [6.333, 6.258, 21.32], [4.777, 7.995, 18.709], [9.939, 7.991, 18.689], [10.169, 1.013, 20.833], [2.198, 4.509, 21.031], [10.209, 9.761, 22.784], [10.207, 2.761, 22.785], [8.631, 4.345, 17.044], [10.21, 6.258, 22.791], [3.3, 1.1, 17.09], [0.949, 8.028, 17.353], [4.703, 0.986, 18.704], [9.89, 4.455, 18.697], [7.447, 4.51, 21.03], [0.845, 9.877, 19.123], [3.534, 2.767, 19.046], [5.903, 1.428, 12.193], [4.919, 1.008, 20.835], [7.77, 6.258, 22.848], [4.96, 9.759, 22.793], [6.037, 0.911, 17.2], [7.246, 2.738, 17.375], [8.914, 1.009, 22.417], [7.414, 9.832, 15.278], [4.96, 6.256, 22.789], [8.919, 8.008, 22.42], [2.202, 8.008, 21.029], [3.665, 4.506, 22.419], [7.766, 2.76, 22.846], [7.45, 8.007, 21.031], [6.329, 2.76, 21.319], [7.768, 9.757, 22.846], [9.886, 1.039, 18.766], [2.096, 6.592, 15.343], [6.33, 9.757, 21.32], [8.766, 2.746, 18.987], [8.812, 9.78, 18.905], [1.08, 2.759, 21.316], [3.529, 6.284, 18.83], [8.917, 4.509, 22.419], [2.194, 1.008, 21.029], [2.16, 2.783, 17.633], [1.082, 6.259, 21.32], [6.027, 2.737, 19.107], [7.389, 6.292, 17.356], [4.924, 8.014, 20.838], [4.956, 2.758, 22.788], [5.15, 4.764, 14.701], [8.433, 4.177, 15.049], [1.116, 5.771, 13.083], [1.087, 9.924, 13.695], [1.207, 8.507, 12.366], [8.599, 1.082, 17.092], [3.533, 9.724, 18.828], [6.879, 3.94, 12.156], [7.87, 6.91, 13.767], [2.413, 9.394, 15.137], [7.139, 9.678, 11.341], [0.84, 4.449, 17.219], [8.816, 6.202, 18.852], [5.294, 0.696, 14.564], [4.343, 7.506, 14.519], [9.975, 1.32, 15.736]]}, "run_times": ["melt and quench of 2 cells with the learned potential PET-MAD, 64 runs (160 atoms): 2,010 to 4,848 s each on 4 vCPUs (AMD EPYC, Intel Xeon).", "r²SCAN relaxation, 128 runs (160 atoms): 110 to 1,041 s each on 16 vCPUs (AMD EPYC, Intel Xeon).", "HSE06 single point, 4 runs (160 atoms): 398 to 559 s each on 16 vCPUs (AMD EPYC)."]}